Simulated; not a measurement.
{"step": "SiHCl* → SiCl* + H*", "face": "PtSi(011)", "about": "Part of a network of reactions for the thermal atomic layer deposition of PtSi on itself. The slab was cut from the crystal at rev-vdW-DF2's lattice (a = 5.657, b = 3.626, c = 5.967 Å), and is 8.2 Å thick, with its lowest 50% of atoms held and Si outermost. In rev-vdW-DF2 it had the lowest surface energy of 37 endings of 9 low-index faces that aren't polar, each in its smallest cell, at chemical potentials midway between those of the film's equilibria with its two neighbouring solids. In rev-vdW-DF2's tests of this slab with Cl, CO and an adatom, a finer k-mesh than the energies' moved an energy of adsorption by up to 0.02 eV (1.4%), and more held layers by 0.11 eV (9.7%), where the percentages are of those energies' mean size.", "method": "Plane-wave PAW DFT in our DFT code. rev-vdW-DF2 made the structures and vibrations, from starts that learned potentials proposed, and r²SCAN+rVV10, optB88-vdW and RPBE are single points on those structures. optB88-vdW is close kin to rev-vdW-DF2, so their agreement shows little, and RPBE has no dispersion, so it binds large fragments too weakly. A star marks what is adsorbed. Each fragment is alone in its cell on a clean face, where a film that grows is crowded and rough. Energies are electronic, with no zero-point energy unless they say so. The slab is Pt48Si48, with its lowest 48 atoms held, in a cell of 1.58 nm² by 25 Å, with a dipole correction. Its k-mesh is 2×2 shifted for structures and 2×2 shifted for energies, which are extrapolated from a Gaussian smearing of 0.2 eV. Each energy had a search for lower electronic states. rev-vdW-DF2's also tested for a magnet, and the other methods have spin only where it found one. Wavenumbers are with the slab held still, so by the reduced mass the stretch of a bond to one of its atoms is too low, by up to about half where that atom is much the lighter. Reactants and products are each at their lowest found, and apart, from runs that aren't among those timed here. Atoms count as bonded within 1.22 times the sum of their covalent radii plus 0.1 Å, and hollows of different stacking aren't told apart.", "search": "The learned potential PET-MAD began 18 scans and 40 guesses with the bonds half made, and refined the lowest, which it also tried at 24 other places. Another learned potential climbed from 32 copies of the lowest tops. DFT tried 4 of the lowest paths, and a lower one may exist. Moves between sites and conformers are taken to be faster than the step. One calculator jumped between all these structures, which is the likely cause of any warning on its trajectory's energy.", "known_errors": ["Against 15 barriers of small molecules on Ru, Rh, Ir and NiAl, derived from measurements (three are those of functionals that match molecular beams, one of them RPBE), the mean absolute error was 0.41 eV (46% of the mean size) in rev-vdW-DF2, 0.50 (55%) in r²SCAN+rVV10, 0.35 (39%) in optB88-vdW and 0.16 (18%) in RPBE. On average rev-vdW-DF2 put the 7 from the gas 0.56 eV (77%) too low, the 5 splittings on the surface 0.29 eV (31%) too low and the 3 recombinations 0.28 eV (22%) too high. In rev-vdW-DF2, 29 differences between them of over 0.2 eV (0.87 on average) were 58% off, and 86% had the right sign. So rev-vdW-DF2 missed our pass mark (0.2 eV and 25%, with differences under 50% off and 85% right in sign). RPBE met it. Trends between faces are barely tested. No measured case had a halogen, a precursor or a large ligand, or was on Mo or a silicide.", "A random 162 steps were searched again on PET-MAD alone, about three times as hard and from another seed. In rev-vdW-DF2 its top was over 0.1 eV lower (about 14% of a typical barrier) in 24, and that much higher in 11. Only 10 of the lower ones were converged saddles that lead to the products, and those were at most 0.5 eV lower.", "As a test of the program alone, VASP made r²SCAN+rVV10 single points on the same structures for 1099 steps of smaller fragments without spin. Its barriers differed from our DFT code's by a mean 0.004 eV (0.6% of their mean size), and by at most 0.03."], "outcome": "The top is a saddle that was converged on DFT's forces, with a negative curvature along its mode. DFT relaxations from its two sides gave the structures before and after it. Those could stop at 0.05 eV/Å, so either may be a shelf and no true minimum.", "top_above_the_reactants_eV": {"rev-vdW-DF2": 0.46, "r²SCAN+rVV10": 0.41, "optB88-vdW": 0.52, "RPBE": 0.47, "range": "0.11 eV, 24% of their mean size (0.11 eV without RPBE)"}, "reaction_energy_eV": {"rev-vdW-DF2": -0.47, "r²SCAN+rVV10": -0.59, "optB88-vdW": -0.42, "RPBE": -0.47, "range": "0.17 eV, 35% of their mean size (0.17 eV without RPBE)", "signs": "agree"}, "rates": {"about": "By transition-state theory, at kT/h over the highest in free energy of the top and the two sides, with no tunnelling, diffusion or count of equivalent paths. Where two fragments meet, a constant is per site, and is to be multiplied by both coverages. The adsorbate's atoms vibrate harmonically on a rigid slab, with imaginary modes and those under 50 cm⁻¹ raised to that, which understates the entropy of what is loosely bound.", "°C": [200, 300, 400], "forward": {"rev-vdW-DF2_zero_point_change_to_the_top_eV": -0.08, "rev-vdW-DF2_prefactor_over_the_top_at_300_°C_per_s": "1.1e+13", "log10_rate_constant_per_s": {"rev-vdW-DF2": [8.9, 9.7, 10.3], "r²SCAN+rVV10": [9.5, 10.2, 10.7], "optB88-vdW": [8.3, 9.2, 9.8], "RPBE": [8.9, 9.7, 10.2], "range": [1.2, 1.0, 0.9], "range_without_RPBE": [1.2, 1.0, 0.9]}}, "backward": {"rev-vdW-DF2_zero_point_change_to_the_top_eV": -0.08, "rev-vdW-DF2_prefactor_over_the_top_at_300_°C_per_s": "1.3e+13", "log10_rate_constant_per_s": {"rev-vdW-DF2": [3.9, 5.6, 6.7], "r²SCAN+rVV10": [3.3, 5.0, 6.3], "optB88-vdW": [3.8, 5.5, 6.7], "RPBE": [3.9, 5.5, 6.7], "range": [0.6, 0.6, 0.4], "range_without_RPBE": [0.6, 0.6, 0.4]}}}, "in_rev-vdW-DF2": {"apart": {"SiHCl*": "Si to 2 Pt and 1 Si", "H*": "H to 1 Si", "SiCl*": "Si to 2 Pt and 1 Si"}, "along_the_path": {"before": {"eV_against_the_top_on_the_structures_mesh": -0.41, "parting_Si1–H2_Å": 1.5, "bonded": "Si to 1 Pt and 1 Si"}, "top": {"eV_against_the_top_on_the_structures_mesh": 0.0, "parting_Si1–H2_Å": 1.96, "bonded": "Si to 1 Pt and 2 Si; H to 1 Si"}, "after": {"eV_against_the_top_on_the_structures_mesh": -0.27, "parting_Si1–H2_Å": 2.97, "bonded": "Si to 1 Pt and 1 Si; H to 1 Si"}}, "at_the_top": {"bonds_to_the_slab_Å": {"Si1–Si(s)": [2.39, 2.82], "Si1–Pt(s)": [2.45], "H2–Si(s)": [1.62]}, "own_bonds_Å": {"Si1–Cl3": 2.1}, "bader_charge_e": -0.14, "bader_charges_e": {"Si1": 1.09, "H2": -0.51, "Cl3": -0.72}, "work_function_eV": {"clean": 5.07, "with_it": 5.02}, "d_band_centre_of_the_bonded_atoms_when_clean_eV": -3.28, "largest_move_of_a_slab_atom_Å": 0.16, "wavenumbers_cm-1": "570i 44 64 140 218 252 487 641 1446", "structure_Å": "Si1 0.00 0.00 1.34; H2 -0.54 1.88 1.47; Cl3 1.39 -1.06 2.50; Pt(s) 0.41 0.27 -1.06; Si(s) -0.46 2.41 -0.06; Si(s) -1.75 -0.99 0.05"}}, "run_times": ["a search for a fragment's poses with the learned potential PET-MAD (99 atoms): 164 s on 16 vCPUs (AMD EPYC).", "a search for a step's saddles with the learned potential PET-MAD (99 atoms): 421 s on 16 vCPUs (AMD EPYC).", "rev-vdW-DF2 search for a saddle and its ends in our DFT code, with the learned potential PET-MAD choosing the steps, 2 runs (99 atoms): 1,104 to 3,695 s each on 16 vCPUs (Intel Xeon).", "rev-vdW-DF2 relaxation of a slab in our DFT code (96 atoms): 43 s on 16 vCPUs (AMD EPYC).", "rev-vdW-DF2 single point on a slab in our DFT code, with a search for lower electronic states, 3 runs (96 to 99 atoms): 25 to 352 s each on 16 vCPUs (AMD EPYC, Intel Xeon).", "r²SCAN+rVV10 single point on a slab in our DFT code, with a search for lower electronic states, 2 runs (96 to 99 atoms): 137 to 151 s each on 16 vCPUs (AMD EPYC).", "optB88-vdW single point on a slab in our DFT code, with a search for lower electronic states, 2 runs (96 to 99 atoms): 37 to 42 s each on 16 vCPUs (AMD EPYC).", "RPBE single point on a slab in our DFT code, with a search for lower electronic states, 2 runs (96 to 99 atoms): 25 to 39 s each on 16 vCPUs (AMD EPYC, Intel Xeon).", "searches for saddles and their ends with a learned potential, and not DFT (99 atoms): 5 s on one shared H100.", "rev-vdW-DF2 force constants of an adsorbate by finite differences in our DFT code (99 atoms): 379 s on 16 vCPUs (AMD EPYC)."]}